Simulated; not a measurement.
{"formula": "C10H10O2S2", "space_group": "C2/c", "property": "refractive index and optical absorption", "method": {"name": "r²SCAN+rVV10 by independent particles, moved to HSE06's gap, without excitons, local fields, phonons or spin–orbit coupling", "program": "dft", "known_error": "In our tests on three crystals of molecules or rare-gas atoms the refractive index was 6 to 9% too high, partly because their relaxed cells are denser than the measured ones."}, "notes": ["Local fields, which are strong in a molecule or a molecular ion, would lower the index most along its bonds, and can halve the birefringence, though they hardly changed a carbonate's.", "The onsets rest on HSE06's gap, which is too narrow in such crystals, and leave out excitons, which lower a real edge and so take back much of that error, or reverse it. In our two tests, that gap lay 0.3 and 0.4 eV above the measured edge of absorption.", "Coordinates of k are in the reciprocal axes of the conventional cell.", "The remaining notes are on the crystal's structure and ground state.", "In a crystal of molecules, the gap in r²SCAN+rVV10 was typically 35 to 45% narrower than by G₀W₀ in our tests."], "structure": {"cell": {"a": 22.068, "b": 5.265, "c": 9.002, "beta": 111.85}, "sites": [["C", "8f", 0.0325, -0.0043, 0.2417], ["C", "8f", 0.0922, 0.2376, 0.1235], ["C", "8f", 0.0992, 0.4428, 0.0283], ["C", "8f", 0.1465, 0.0845, 0.1815], ["C", "8f", 0.1587, 0.4412, 0.0147], ["H", "8f", 0.0384, 0.1813, 0.6843], ["H", "8f", 0.0608, 0.421, 0.4717], ["H", "8f", 0.0722, 0.0098, 0.359], ["H", "8f", 0.1543, 0.0852, 0.7531], ["H", "8f", 0.1774, 0.4263, 0.4505], ["O", "8f", 0.0351, 0.2081, 0.1455], ["S", "8f", 0.2061, 0.1931, 0.1178]], "relaxed_in": "r²SCAN+rVV10", "starting_structure": "a measured one from the Crystallography Open Database"}, "values": {"refractive_index_at_long_wavelengths": 1.8, "electronic_permittivity": 3.25, "refractive_index_at_589_nm": 1.84, "refractive_index_at_589_nm_by_polarisation": {"perpendicular to the ab plane": 1.71, "along b": 1.81, "along a": 2.01}, "birefringence_at_long_wavelengths": 0.27, "birefringence_at_589_nm": 0.3, "abbe_number": 26, "onset_of_direct_absorption_at_1_per_μm_eV": 4.6, "onset_above_band_gap_eV": 0.05, "onset_of_direct_absorption_at_10_per_μm_eV": 4.69, "direct_absorption_at_589_nm_per_μm": 0, "efficiency_of_an_ideal_solar_cell_0.5_μm_thick_by_direct_absorption_percent": 0.0}, "ground_state": {"method": "r²SCAN+rVV10", "program": "dft", "energy_above_hull_meV_per_atom": 240, "magnetic_order": "none"}, "notes_on_the_results": {"notes": ["Every transition is moved up by 0.84 eV, which makes the least direct gap 4.60 eV, as in HSE06. The band gap in HSE06 is 4.55 eV, and without phonons nothing is absorbed between the two.", "The transition across r²SCAN+rVV10's least direct gap, at a point near k = (0.46, 0, 0.18), is weak: its Kane energy 2|p|²/m is 0.36 eV, as a mean over polarisations. The first transition at that point whose mean Kane energy is 1 eV or more lies 0.90 eV higher. But absorption is strong just above that gap, so the transition across the least direct gap doesn't describe the edge.", "Some polarisation reaches 1 per μm at 4.60 eV, and at 4.82 eV all of them do, a spread of 0.22 eV. The first polarisation lies along b and the last at 4° from c, 90° apart.", "Up to 12 eV, the mean ε₂, smoothed by 0.1 eV, has peaks of 3.0 at 5.1 eV, 4.8 at 5.8 eV, 2.8 at 7.2 eV and 3.3 at 11.5 eV."]}, "run_times": {"this_property": ["HSE06 single point with band energies (48 atoms, 15 k-points, bands at 8 k-points): 25 s on 16 vCPUs (AMD EPYC).", "r²SCAN+rVV10 single point with independent-particle optics (48 atoms, 36 k-points, 191 bands, k·p interpolation between the k-points): 28 s on 16 vCPUs (AMD EPYC).", "r²SCAN+rVV10 single point with independent-particle optics (48 atoms, 36 k-points, 1 k-point for the optics, 73 empty bands): 17 s on 16 vCPUs (AMD EPYC).", "Together these used 19 vCPU-minutes."]}}